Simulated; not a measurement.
{"series": "Ions by the loss of H from InH₃₋ₙEtₙ, in the gas", "what_changes": "the number of H ligands that Et replaces, n", "about": "These values are gathered from the members' own records, and the series may have further members that aren't given here. A pair of members is compared in the methods that have both. The methods disagree on it if two put it in opposite orders, each by more than any stated margin, and it's otherwise too close to tell if one is within that margin. Signs are counted likewise. A percentage is null where the mean size is within the margin. Agreement between methods doesn't show that they're right.", "quantities": [{"quantity": "the threshold at 0 K of dissociative attachment, with the electron on what is lost, in eV", "methods_and_checks": ["A threshold is the least energy that an electron has to bring for the parts at rest, with no barrier or resonance calculated, and a negative one means that the step gives out energy. Single points in PySCF, in a triple-zeta basis with diffuse functions (quadruple zeta for CCSD(T)), on ωB97X-D3(BJ) structures, with a shared spin–orbit shift and, unless the value is vertical, zero-point energy. A member may never have been made. Each ion has the lowest form that any start reached. Other isomers weren't searched for, and may lie lower. Thresholds of attachment aren't checked against measurements."], "members": [{"member": "e⁻ + InH3 → InH2 + H⁻", "ωB97M-V": 2.3, "PBE0-D3(BJ)": 2.33, "r²SCAN-D4": 2.25, "B2GP-PLYP-D3(BJ)": 2.44, "CCSD(T)": 2.32}, {"member": "e⁻ + InH2Et → InHEt + H⁻", "ωB97M-V": 2.28, "PBE0-D3(BJ)": 2.29, "r²SCAN-D4": 2.2, "B2GP-PLYP-D3(BJ)": 2.4, "CCSD(T)": 2.29}, {"member": "e⁻ + InHEt2 → InEt2 + H⁻", "ωB97M-V": 2.26, "PBE0-D3(BJ)": 2.26, "r²SCAN-D4": 2.16, "B2GP-PLYP-D3(BJ)": 2.37, "CCSD(T)": 2.27}], "agreement": {"margin": 0.05, "all methods": {"on_each_member's_sign": {"agree": 3, "disagree": 0}, "on_each_pair's_order": {"agree": 0, "disagree": 0, "too_close_to_tell": 3}}, "PBE0-D3(BJ) against ωB97M-V": {"on_each_member's_sign": {"agree": 3, "disagree": 0}, "on_each_pair's_order": {"agree": 0, "disagree": 0, "too_close_to_tell": 3}, "mean_difference": 0.0133, "mean_absolute_difference_as_percent_of_the_mean_size": 0.6, "mean_absolute_difference_in_changes_between_members_as_percent_of_their_mean_size": null}, "r²SCAN-D4 against ωB97M-V": {"on_each_member's_sign": {"agree": 3, "disagree": 0}, "on_each_pair's_order": {"agree": 0, "disagree": 0, "too_close_to_tell": 3}, "mean_difference": -0.0767, "mean_absolute_difference_as_percent_of_the_mean_size": 3.4, "mean_absolute_difference_in_changes_between_members_as_percent_of_their_mean_size": null}, "B2GP-PLYP-D3(BJ) against ωB97M-V": {"on_each_member's_sign": {"agree": 3, "disagree": 0}, "on_each_pair's_order": {"agree": 0, "disagree": 0, "too_close_to_tell": 3}, "mean_difference": 0.123, "mean_absolute_difference_as_percent_of_the_mean_size": 5.4, "mean_absolute_difference_in_changes_between_members_as_percent_of_their_mean_size": null}, "CCSD(T) against ωB97M-V": {"on_each_member's_sign": {"agree": 3, "disagree": 0}, "on_each_pair's_order": {"agree": 0, "disagree": 0, "too_close_to_tell": 3}, "mean_difference": 0.0133, "mean_absolute_difference_as_percent_of_the_mean_size": 0.6, "mean_absolute_difference_in_changes_between_members_as_percent_of_their_mean_size": null}}}, {"quantity": "the threshold at 0 K of dissociative ionisation, in eV", "methods_and_checks": ["A threshold is the least energy that an electron has to bring for the parts at rest, with no barrier or resonance calculated, and a negative one means that the step gives out energy. Single points in PySCF, in a triple-zeta basis with diffuse functions (quadruple zeta for CCSD(T)), on ωB97X-D3(BJ) structures, with a shared spin–orbit shift and, unless the value is vertical, zero-point energy. A member may never have been made. Each ion has the lowest form that any start reached. Other isomers weren't searched for, and may lie lower. The check that follows covers only the members that are marked as within it. On 16 measured thresholds of dissociative ionisation (of halomethanes, three hydrides and three carbonyls), ωB97M-V is off by a mean of 0.25 eV (2.1%), which passes the limit of 3% that was set beforehand, as do its trends."], "members": [{"member": "e⁻ + InH3 → InH2⁺ + H + 2 e⁻", "ωB97M-V": 9.72, "PBE0-D3(BJ)": 9.62, "r²SCAN-D4": 9.72, "B2GP-PLYP-D3(BJ)": 9.6, "CCSD(T)": 9.72}, {"member": "e⁻ + InH2Et → InHEt⁺ + H + 2 e⁻", "ωB97M-V": 9.16, "PBE0-D3(BJ)": 9.0, "r²SCAN-D4": 9.1, "B2GP-PLYP-D3(BJ)": 9.0, "CCSD(T)": 9.15}, {"member": "e⁻ + InHEt2 → InEt2⁺ + H + 2 e⁻", "ωB97M-V": 8.7, "PBE0-D3(BJ)": 8.49, "r²SCAN-D4": 8.57, "B2GP-PLYP-D3(BJ)": 8.5, "CCSD(T)": 8.69}], "agreement": {"margin": 0.05, "all methods": {"on_each_member's_sign": {"agree": 3, "disagree": 0}, "on_each_pair's_order": {"agree": 3, "disagree": 0}}, "PBE0-D3(BJ) against ωB97M-V": {"on_each_member's_sign": {"agree": 3, "disagree": 0}, "on_each_pair's_order": {"agree": 3, "disagree": 0}, "mean_difference": -0.157, "mean_absolute_difference_as_percent_of_the_mean_size": 1.7, "mean_absolute_difference_in_changes_between_members_as_percent_of_their_mean_size": 10.8}, "r²SCAN-D4 against ωB97M-V": {"on_each_member's_sign": {"agree": 3, "disagree": 0}, "on_each_pair's_order": {"agree": 3, "disagree": 0}, "mean_difference": -0.0633, "mean_absolute_difference_as_percent_of_the_mean_size": 0.7, "mean_absolute_difference_in_changes_between_members_as_percent_of_their_mean_size": 12.7}, "B2GP-PLYP-D3(BJ) against ωB97M-V": {"on_each_member's_sign": {"agree": 3, "disagree": 0}, "on_each_pair's_order": {"agree": 3, "disagree": 0}, "mean_difference": -0.16, "mean_absolute_difference_as_percent_of_the_mean_size": 1.7, "mean_absolute_difference_in_changes_between_members_as_percent_of_their_mean_size": 7.8}, "CCSD(T) against ωB97M-V": {"on_each_member's_sign": {"agree": 3, "disagree": 0}, "on_each_pair's_order": {"agree": 3, "disagree": 0}, "mean_difference": -0.00667, "mean_absolute_difference_as_percent_of_the_mean_size": 0.1, "mean_absolute_difference_in_changes_between_members_as_percent_of_their_mean_size": 1.0}}}, {"quantity": "the threshold at 0 K of dissociative attachment, with the electron on what remains, in eV", "methods_and_checks": ["A threshold is the least energy that an electron has to bring for the parts at rest, with no barrier or resonance calculated, and a negative one means that the step gives out energy. Single points in PySCF, in a triple-zeta basis with diffuse functions (quadruple zeta for CCSD(T)), on ωB97X-D3(BJ) structures, with a shared spin–orbit shift and, unless the value is vertical, zero-point energy. A member may never have been made. Each ion has the lowest form that any start reached. Other isomers weren't searched for, and may lie lower. Thresholds of attachment aren't checked against measurements."], "members": [{"member": "e⁻ + InH3 → InH2⁻ + H", "ωB97M-V": 1.71, "PBE0-D3(BJ)": 1.59, "r²SCAN-D4": 1.62, "B2GP-PLYP-D3(BJ)": 1.63, "CCSD(T)": 1.63}, {"member": "e⁻ + InH2Et → InHEt⁻ + H", "ωB97M-V": 1.75, "PBE0-D3(BJ)": 1.65, "r²SCAN-D4": 1.65, "B2GP-PLYP-D3(BJ)": 1.65, "CCSD(T)": 1.66}, {"member": "e⁻ + InHEt2 → InEt2⁻ + H", "ωB97M-V": 1.75, "PBE0-D3(BJ)": 1.66, "r²SCAN-D4": 1.65, "B2GP-PLYP-D3(BJ)": 1.62, "CCSD(T)": 1.64}], "agreement": {"margin": 0.05, "all methods": {"on_each_member's_sign": {"agree": 3, "disagree": 0}, "on_each_pair's_order": {"agree": 0, "disagree": 0, "too_close_to_tell": 3}}, "PBE0-D3(BJ) against ωB97M-V": {"on_each_member's_sign": {"agree": 3, "disagree": 0}, "on_each_pair's_order": {"agree": 0, "disagree": 0, "too_close_to_tell": 3}, "mean_difference": -0.103, "mean_absolute_difference_as_percent_of_the_mean_size": 6.0, "mean_absolute_difference_in_changes_between_members_as_percent_of_their_mean_size": null}, "r²SCAN-D4 against ωB97M-V": {"on_each_member's_sign": {"agree": 3, "disagree": 0}, "on_each_pair's_order": {"agree": 0, "disagree": 0, "too_close_to_tell": 3}, "mean_difference": -0.0967, "mean_absolute_difference_as_percent_of_the_mean_size": 5.6, "mean_absolute_difference_in_changes_between_members_as_percent_of_their_mean_size": null}, "B2GP-PLYP-D3(BJ) against ωB97M-V": {"on_each_member's_sign": {"agree": 3, "disagree": 0}, "on_each_pair's_order": {"agree": 0, "disagree": 0, "too_close_to_tell": 3}, "mean_difference": -0.103, "mean_absolute_difference_as_percent_of_the_mean_size": 6.0, "mean_absolute_difference_in_changes_between_members_as_percent_of_their_mean_size": null}, "CCSD(T) against ωB97M-V": {"on_each_member's_sign": {"agree": 3, "disagree": 0}, "on_each_pair's_order": {"agree": 0, "disagree": 0, "too_close_to_tell": 3}, "mean_difference": -0.0933, "mean_absolute_difference_as_percent_of_the_mean_size": 5.4, "mean_absolute_difference_in_changes_between_members_as_percent_of_their_mean_size": null}}}]}